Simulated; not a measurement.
{"formula": "Na2UTaO6", "space_group": "P4mm", "property": "orbital make-up of the electronic states", "method": {"name": "r²SCAN+U (U = 1 eV on uranium), with Löwdin's projections of the states", "program": "dft", "known_error": "We haven't tested it with a U on an f shell, and without a U another choice of orbitals often changes a share by 10 to 60% of itself, and typically moves a centre by 0.1 eV, or by 0.3 for an early metal's d and 0.7 for a metal's p."}, "notes": ["The DFT code projects the states on free atoms' orbitals, made orthogonal by Löwdin's method, and our own script averages over energy, so counts and shares are approximate.", "A shell's centre is the mean energy of the middle 80% of its filled states, over all its element's atoms, and its marks are the means around their 10% and 90% points. Its count includes its share of the bonds, so a formally empty shell has one too.", "What a shell has below the lowest energy that is counted, as in the 2s bands of N, O and F, is left out, so its count can be short.", "Energies are from the valence-band top, and states are counted down to −12 eV. A shell may have gaps between its marks, so its centre is a mean and needn't be a level. Weight in a distant band can pull a mark far out, and the centre too.", "The U lowers the filled states of the shell that it acts on and raises the empty ones, so these figures depend on its size.", "In reality the 5f states of U are much changed by spin–orbit coupling and by correlation, which are left out, so their figures are only a rough guide.", "The shares of the highest filled and the lowest empty state are means over any states that are degenerate with them. Those within 0.3 eV can differ, since a flatter band nearby can outweigh that state.", "The rest of the states lies in shells that aren't named, such as most elements' outer s, or in no orbital, as between the atoms. Most metals' empty p shells aren't projected on, so their neighbours' counts and shares take in part of that weight.", "The d shell of U is wide enough to take in part of the neighbours' states, so its weight in the filled states can be too high.", "These states are calculated without spin–orbit coupling, which would split Ta 5d.", "The remaining notes are on the crystal's structure and ground state.", "The ground state's moments on uranium are the spins alone, without the orbital moments that spin–orbit coupling brings. The real moments on uranium, and their order, may be quite different, or they may vanish.", "In our tests on UO₂, CeO₂ and CeF₃, the gap in r²SCAN+U was about 1 to 3 eV too narrow (against the measured gaps in Chen and Kaltsoyannis, J. Phys. Chem. C 126, 11426, 2022; Lukens et al., Chemical Science, 2023; and Itoh et al., Journal of Luminescence, 2009).", "With spin–orbit coupling a gap in r²SCAN+U is usually too narrow, so it needn't be nearer the real one than the gap without.", "r²SCAN+U can choose the wrong magnetic order, or give one to a crystal that really has none."], "caution": "The crystal's structure or ground state is in some doubt; see the notes after the results.", "values": {"filled_shells": {"U 6d": {"electrons_per_atom": 1.7, "centre_eV": -4.16, "lower_mark_eV": -5.4, "upper_mark_eV": -2.7}, "U 5f": {"electrons_per_atom": 2.6, "centre_eV": -1.68, "lower_mark_eV": -3.9, "upper_mark_eV": 0.0}, "Ta 5d": {"electrons_per_atom": 2.4, "centre_eV": -4.38, "lower_mark_eV": -5.4, "upper_mark_eV": -3.0}, "O 2p": {"electrons_per_atom": 4.8, "centre_eV": -3.07, "lower_mark_eV": -5.0, "upper_mark_eV": -1.5}}, "shares_within_0.3_eV_of_the_valence_band_top_percent": {"U 5f": 99}, "shares_within_0.3_eV_of_the_conduction_band_bottom_percent": {"U 5f": 81, "Ta 5d": 10, "O 2p": 5, "U 6d": 2, "the rest": 3}, "shares_of_the_highest_filled_state_percent": {"U 5f": 99}, "shares_of_the_lowest_empty_state_percent": {"U 5f": 87, "Ta 5d": 12}}, "structure": {"cell": {"a": 5.779, "c": 4.227}, "sites": [["Na", "2c", 0.5, 0, 0], ["U", "1a", 0, 0, 0.3971], ["Ta", "1b", 0.5, 0.5, 0.4416], ["O", "1a", 0, 0, 0.8937], ["O", "1b", 0.5, 0.5, 0.8748], ["O", "4d", 0.2615, 0.2615, 0.3645]], "relaxed_in": "r²SCAN+U (U = 1 eV on uranium)", "starting_structure": "a calculated one from the Alexandria database"}, "ground_state": {"method": "r²SCAN+U", "program": "dft", "energy_above_hull_meV_per_atom": 69, "magnetic_order": "antiferromagnetic"}, "notes_on_the_results": {"notes": ["The remaining notes are on the crystal's structure and ground state.", "The electrons with a U may settle in several states, and this is the lowest that a search found in this cell."]}, "run_times": {"this_property": ["r²SCAN+U single point with density of states (20 atoms, 80 k-points, 640-point k-mesh for the density of states, spin-polarised): 1.7 min on 16 vCPUs (Intel Xeon)."]}}